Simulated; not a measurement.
{"formula": "Mg4AuSn", "space_group": "Pnma", "property": "relaxed structure and formation energy", "method": {"name": "r²SCAN", "program": "our DFT code", "known_error": "On alloys and other crystals with few anions or none in our tests, it missed measured formation enthalpies by 0.05 eV per atom and volumes by 1.5% on average. Its competing phases and elements may have used any of our builds. Put on one zero, their energies agreed within 0.13 meV per atom in nine of ten, but about one magnetic run in fifty ended in another state."}, "notes": ["A learned potential took the relaxation's first steps, and DFT finished it. No distortion of lower symmetry was looked for, except any that an order of spins or orbitals brings, so the crystal may be unstable against one.", "The values with spin–orbit coupling rest on a further run, with no atom moved. All the others leave it out. In our tests on six compounds, our DFT code and VASP differed by 0.01 eV per atom on average in the coupling's effect on the formation energy.", "The hull is built from a list of measured and predicted phases of these elements, in the same method. Most of those were relaxed by a learned potential and then loosely by DFT, which in a few left the potential's cell as it was.", "In our tests the cohesive energies of 22 transition metals missed by 0.4 eV per atom on average, and a compound carries its elements' errors in proportion.", "The states at the Fermi level are averaged over about 0.1 eV.", "A label such as Mg1 counts that element's sites, in the structure's order.", "The formation energy is relative to hcp Mg, fcc Au and grey Sn.", "Our list of phases has no other structure of this formula, so none was compared.", "r²SCAN puts grey tin, the reference for Sn, about 0.1 eV per atom too far below white tin, the metal (against the real difference in Mehl et al., arXiv:2010.07168). So a metal's formation energy can be about 0.1 eV too high for each Sn atom, as our fit to measured intermetallics also finds, with a wide scatter. That changes its energy above the hull only where elemental Sn is a competing phase."], "structure": {"cell": {"a": 7.834, "b": 3.572, "c": 18.182}, "sites": [["Mg", "4c", 0.018, 0.25, 0.0641], ["Mg", "4c", 0.0657, 0.25, 0.7997], ["Mg", "4c", 0.1176, 0.25, 0.3459], ["Mg", "4c", 0.1249, 0.25, 0.5473], ["Au", "4c", 0.2488, 0.25, 0.9419], ["Sn", "4c", 0.2531, 0.25, 0.1882]], "relaxed_in": "r²SCAN", "before_relaxation": {"source": "a calculated one from the Alexandria database", "space_group": "Pnma", "cell": {"a": 7.903, "b": 3.575, "c": 18.377}, "sites": [["Mg", "4c", 0.0198, 0.25, 0.0642], ["Mg", "4c", 0.0665, 0.25, 0.8002], ["Mg", "4c", 0.1176, 0.25, 0.3448], ["Mg", "4c", 0.1244, 0.25, 0.5477], ["Au", "4c", 0.2491, 0.25, 0.9423], ["Sn", "4c", 0.2536, 0.25, 0.188]]}}, "values": {"formation_energy_eV_per_atom": -0.344, "energy_above_hull_meV_per_atom": 42, "cohesive_energy_eV_per_atom": 2.6, "band_gap_eV": 0.0, "states_at_fermi_level_per_eV_per_atom": 0.34, "unenhanced_sommerfeld_coefficient_mJ_per_K2_per_mol_of_atoms": 0.8, "density_g_per_cm3": 5.39, "volume_Å3_per_atom": 21.2, "magnetic_order": "none", "formation_energy_with_spin_orbit_eV_per_atom": -0.356, "band_gap_with_spin_orbit_eV": 0.0, "states_at_fermi_level_with_spin_orbit_per_eV_per_atom": 0.34, "dimensions_of_bonding": 3, "is_polar": false, "nearest_neighbours_Å": {"Mg–Au": 2.71, "Mg–Sn": 2.91}, "neighbours": {"Mg1": "3 Au (2 at 2.75 and 1 at 2.86 Å), 1 Sn at 2.91 Å and 6 Mg (2 at 2.95, 2 at 3.12 and 2 at 3.33 Å)", "Mg2": "1 Au at 2.96 Å, 4 Sn (2 at 3.05 and 2 at 3.08 Å) and 8 Mg at 3.12 to 3.57 Å", "Mg3": "2 Au at 2.71 Å, 2 Sn at 2.92 and 3.06 Å and 10 Mg at 3.17 to 3.66 Å", "Mg4": "3 Au (2 at 2.80 and 1 at 2.95 Å), 6 Mg (2 at 3.16, 2 at 3.25 and 2 at 3.33 Å) and 2 Sn at 3.27 Å", "Au": "9 Mg at 2.71 to 2.96 Å", "Sn": "9 Mg at 2.91 to 3.27 Å and 2 Sn at 3.57 Å"}, "shortest_distances_of_other_pairs_Å": {"Au–Au": 3.57}, "lowest_mixture_of_other_formulas": [{"formula": "Mg2Sn", "space_group": "Fm-3m", "share_of_atoms": 0.5, "formation_energy_eV_per_atom": -0.26, "structure_is_from": "the Materials Project"}, {"formula": "Mg2Au", "space_group": "Pnma", "share_of_atoms": 0.5, "formation_energy_eV_per_atom": -0.512}], "energy_above_that_mixture_meV_per_atom": 42}, "notes_on_the_results": {"notes": ["The relaxed crystal is itself among the listed phases, one from Alexandria.", "No moments survive from a start with parallel spins."]}, "run_times": {"relaxation_and_ground_state": ["The learned potential PET-MAD, first guess at the structure, which DFT may not use (24 atoms): 18 s on 4 vCPUs (AMD EPYC).", "Our DFT code, r²SCAN single point, 2 runs (24 atoms): 36 s (60 k-points, light settings) and 79 s (20 k-points, spin-polarised) on 4 vCPUs (Intel Xeon).", "Our DFT code, r²SCAN single point, 2 runs (24 atoms): 28 s (60 k-points, spin-polarised, light settings) and 61 s (180 k-points) on 16 vCPUs (Intel Xeon).", "Our DFT code, r²SCAN relaxation, 2 runs (24 atoms): 22 s (72 k-points, 4 steps) and 57 s (180 k-points, 3 steps) on 16 vCPUs (Intel Xeon).", "Our DFT code, r²SCAN single point with band energies (24 atoms, 108 k-points, bands at 118 k-points): 59 s on 16 vCPUs (Intel Xeon).", "Our DFT code, r²SCAN single point with density of states (24 atoms, 42 k-points, 336-point k-mesh for the density of states): 55 s on 16 vCPUs (Intel Xeon).", "Our DFT code, r²SCAN+SOC single point with density of states (24 atoms, 42 k-points, 336-point k-mesh for the density of states): 4.7 min on 16 vCPUs (Intel Xeon).", "Together these used 2.7 vCPU-hours."]}}